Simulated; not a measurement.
{"formula": "Ca4MgSn3", "space_group": "I4/mcm", "property": "electric field gradients and quadrupole couplings", "method": {"name": "r²SCAN", "program": "dft", "known_error": "In our tests on 74 crystals, 83 quadrupole couplings of various elements lay typically 10% from the measured ones, and within 25% four times in five, though small ones can be far off."}, "notes": ["The gradients are for atoms at rest. Vzz is the tensor's principal value of largest size. A coupling is the size of eQVzz/h, for the isotope's tabulated quadrupole moment Q (Stone, IAEA, INDC(NDS)-0833, 2021). A site's number counts its element's sites in the structure's order.", "Spin–orbit coupling is left out, which can move the gradients at and beside Sn. In our tests it moved some heavy elements' by next to nothing, and Bi's in Bi₂Se₃ by over half."], "caution": "Some of these results are doubtful; see the notes after them.", "values": {"sites": {"Ca": {"Vzz_1e21_V_per_m2": 0.86, "asymmetry": 0.85, "isotope": "43Ca", "quadrupole_coupling_size_MHz": 0.853, "highest_NQR_line_MHz": 0.169}, "Mg": {"Vzz_1e21_V_per_m2": -0.27, "asymmetry": 0.0, "Vzz_axis": "along c (towards a neighbouring Mg)", "isotope": "25Mg", "quadrupole_coupling_size_MHz": 1.31, "highest_NQR_line_MHz": 0.392}, "Sn1": {"Vzz_1e21_V_per_m2": 32.4, "asymmetry": 0.0}, "Sn2": {"Vzz_1e21_V_per_m2": -11.7, "asymmetry": 0.22}}}, "structure": {"cell": {"a": 12.296, "c": 6.042}, "sites": [["Ca", "16k", 0.0832, 0.2176, 0], ["Mg", "4b", 0, 0.5, 0.25], ["Sn", "4a", 0, 0, 0.25], ["Sn", "8h", 0.1512, 0.6512, 0]], "relaxed_in": "r²SCAN", "starting_structure": "a calculated one from the Materials Project"}, "ground_state": {"method": "r²SCAN", "program": "dft", "energy_above_hull_meV_per_atom": 13, "magnetic_order": "none"}, "notes_on_the_results": {"notes": ["At Ca, Sn1 and Sn2, a coarser mesh of k-points may change the gradient by up to a quarter, or by 0.04 × 10²¹ V/m² where it is small.", "Where the asymmetry is near 1, Vzz's sign and axis say little."]}, "run_times": {"this_property": ["r²SCAN single point with electric field gradients (16 atoms, 648 k-points): 20 s on 16 vCPUs (AMD EPYC).", "r²SCAN single point with electric field gradients (16 atoms, 192 k-points): 37 s on 4 vCPUs (AMD EPYC).", "Together these used 7.8 vCPU-minutes."]}}